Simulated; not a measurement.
{"formula": "SrMn4Cm3O12", "space_group": "Pm", "property": "magnetic ground state among collinear orders", "method": {"name": "r²SCAN+U (U = 1.7 eV on Mn)", "program": "dft", "known_error": "On oxides and halides with a U in our tests, it told rightly whether a magnet has a net moment or is an antiferromagnet in 158 of 184, missed measured ordered moments by 0.3 μB on average, and gave an order to 10 of 11 that really have none."}, "notes": ["The moments are spins alone, and a site's is that within a sphere whose radius is about 0.4 of its atom's shortest bond.", "A label such as Mn1 counts that element's sites, in the structure's order.", "The values with spin–orbit coupling rest on a further run, with no atom moved and the spins started along c. All the others leave it out.", "Nearly all the compounds of Cm from which the hull is built are copies of like elements' compounds, so a missing competing phase is likelier than usual."], "caution": "Some of these results are doubtful; see the notes after them.", "values": {"magnetic_order": "ferrimagnetic", "kind_of_order_is_decided_in_this_method": false, "net_moment_μB_per_formula_unit": 6.0, "magnetisation_T": 0.3, "site_moments_μB": {"Mn1": -3.31, "Mn2": -3.32, "Cm1": 6.41, "Cm2": 6.42, "Cm3": 6.42, "O4": 0.03}, "spin_polarisation_at_fermi_level_percent": -100, "whole_band_gap_of_the_insulating_spin_eV": 3.19, "with_spin_orbit": {"sizes_of_spin_moments_μB": {"Mn": 3.31, "Cm": 6.24}, "net_spin_moment_μB_per_formula_unit": 5.51}, "without_it_on_the_same_k_points": {"sizes_of_spin_moments_μB": {"Mn": 3.32, "Cm": 6.42}, "net_spin_moment_μB_per_formula_unit": 6.0}, "list_of_orders": [{"order": "the ground state's order (spins opposed in all of the Cm1–Mn2 pairs at 3.18 Å, all of the Cm2–Mn1 pairs at 3.18 Å, all of the Cm3–Mn2 pairs at 3.18 Å, none of the Mn1–Mn2 pairs at 3.85 Å, none of the Mn1–Mn1 pairs at 3.85 Å and none of the Mn2–Mn2 pairs at 3.86 Å)", "energy_meV_per_magnetic_atom": -11.7}, {"order": "spins opposed in all of the Cm1–Mn2 pairs at 3.18 Å, all of the Cm2–Mn1 pairs at 3.18 Å, none of the Cm3–Mn2 pairs at 3.18 Å, none of the Mn1–Mn2 pairs at 3.85 Å, none of the Mn1–Mn1 pairs at 3.85 Å and none of the Mn2–Mn2 pairs at 3.86 Å", "energy_meV_per_magnetic_atom": -11.1}, {"order": "spins opposed in all of the Cm1–Mn2 pairs at 3.18 Å, none of the Cm2–Mn1 pairs at 3.18 Å, all of the Cm3–Mn2 pairs at 3.18 Å, none of the Mn1–Mn2 pairs at 3.85 Å, none of the Mn1–Mn1 pairs at 3.85 Å and none of the Mn2–Mn2 pairs at 3.86 Å", "energy_meV_per_magnetic_atom": -9.6}, {"order": "parallel spins", "energy_meV_per_magnetic_atom": 0}, {"order": "spins opposed in half of the Cm1–Mn2 pairs at 3.18 Å, half of the Cm2–Mn1 pairs at 3.18 Å, half of the Cm3–Mn2 pairs at 3.18 Å, all of the Mn1–Mn2 pairs at 3.85 Å, all of the Mn1–Mn1 pairs at 3.85 Å and all of the Mn2–Mn2 pairs at 3.86 Å", "energy_meV_per_magnetic_atom": 223}]}, "structure": {"cell": {"a": 5.436, "b": 7.706, "c": 5.531, "beta": 89.98}, "sites": [["Sr", "1a", 0.0011, 0, 0.008], ["Mn", "2c", 0.0066, 0.2496, 0.5431], ["Mn", "2c", 0.5095, 0.2499, 0.0398], ["Cm", "1a", 0.5202, 0, 0.4934], ["Cm", "1b", 0.0185, 0.5, 0.0901], ["Cm", "1b", 0.4999, 0.5, 0.5867], ["O", "1a", 0.0895, 0, 0.5472], ["O", "1a", 0.4502, 0, 0.0643], ["O", "1b", 0.5895, 0.5, 0.0185], ["O", "1b", 0.9309, 0.5, 0.5267], ["O", "2c", 0.2234, 0.2972, 0.8267], ["O", "2c", 0.2898, 0.2953, 0.3263], ["O", "2c", 0.7133, 0.2135, 0.7447], ["O", "2c", 0.7865, 0.2194, 0.2617]], "relaxed_in": "r²SCAN+U (U = 1.7 eV on Mn)", "starting_structure": "a guess, made by putting other elements into another crystal's structure, with its cell estimated from like compounds, by learned potentials and a fit to DFT's volumes"}, "ground_state": {"method": "r²SCAN+U", "program": "dft", "energy_above_hull_meV_per_atom": 3}, "notes_on_the_results": {"notes": ["By their coarse meshes of k-points, the list's energies can be several meV off.", "The polarisation is averaged over about 0.1 eV, and is negative since it favours the minority spin.", "The magnetic order is undecided, since the lowest states are too close to rank with confidence. One of them has a net moment of 8.0 μB per formula unit, and the values are for another. Spins are opposed in all of the Cm3–Mn2 pairs at 3.16 Å and in all of the Cm1–Mn2 pairs at 3.16 Å. The pairs that O bridges at over 140° are Mn–O–Mn at 3.85 to 3.90 Å (154 to 161°), all parallel; and Cm–O–Cm at 5.22 Å (163 to 167°), all parallel.", "This is the lowest state found from 53 collinear starts. The list's distances and energies, per Mn or Cm atom, are from rougher runs with fewer k-points, on the structure relaxed from parallel spins. With the two compared states relaxed and with the full k-points, this state lies 12.4 meV per Mn or Cm atom below parallel spins. The list leaves out further states, from −9.3 up.", "The electrons with a U may settle in several states, and this is the lowest that a search found in this cell.", "It is a half-metal, with its gap in the majority spin.", "The crystal comes out as a metal with its U, which suits insulators: a U favours moments, and an order of charges or orbitals that would open a gap can be missed."]}}